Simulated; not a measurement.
{"formula": "Rb2Np3IrO12", "space_group": "P1", "property": "electric field gradients and quadrupole couplings", "method": {"name": "r²SCAN+U (U = 1 eV on Np)", "program": "dft", "known_error": "These runs use the DFT code's usual PAW data, as the ground state did."}, "notes": ["The gradients are for atoms at rest. Vzz is the tensor's principal value of largest size. A coupling is the size of eQVzz/h, for the isotope's tabulated quadrupole moment Q (Stone, IAEA, INDC(NDS)-0833, 2021). A site's number counts its element's sites in the structure's order.", "Spin–orbit coupling is left out, which can move the gradients at and beside Np and Ir. In our tests it moved some heavy elements' by next to nothing, and Bi's in Bi₂Se₃ by over half.", "The gradients are those of the magnetic state, whose order, uneven filling of the orbitals or slight distortion can give a site a gradient or an asymmetry that the structure's symmetry forbids. Where it makes a site's atoms differ, the largest is given. An NQR line leaves out the hyperfine field of that order, which would split it.", "The gradient at Ir depends on how its open d shell is filled, which spin–orbit coupling, left out here, can change. In our tests on four salts of Fe with nearly degenerate d orbitals, the splittings were mostly 1.6 to 3 times too large.", "The remaining notes are on the crystal's structure and ground state.", "The ground state's moments on neptunium are the spins alone, without the orbital moments that spin–orbit coupling brings. The real moments on neptunium, and their order, may be quite different, or they may vanish.", "The magnetic orders were compared without spin–orbit coupling, which is strong on Ir, and can change which is lowest.", "r²SCAN+U can choose the wrong magnetic order, or give one to a crystal that really has none."], "caution": "Some of these results are doubtful; see the notes after them.", "structure": {"cell": {"a": 7.487, "b": 7.491, "c": 7.512, "alpha": 62.93, "beta": 63.03, "gamma": 63.28}, "sites": [["Rb", "1a", 0, 0, 0], ["Rb", "1a", 0.2835, 0.2468, 0.2708], ["Np", "1a", 0.0598, 0.6576, 0.6684], ["Np", "1a", 0.5614, 0.1594, 0.6684], ["Np", "1a", 0.5617, 0.6592, 0.169], ["Ir", "1a", 0.5593, 0.66, 0.669], ["O", "1a", 0.2196, 0.3556, 0.7327], ["O", "1a", 0.2574, 0.7162, 0.7343], ["O", "1a", 0.2588, 0.7185, 0.3255], ["O", "1a", 0.487, 0.966, 0.6219], ["O", "1a", 0.4971, 0.9951, 0.977], ["O", "1a", 0.5083, 0.5885, 0.9671], ["O", "1a", 0.6052, 0.7372, 0.3718], ["O", "1a", 0.6144, 0.3243, 0.362], ["O", "1a", 0.6258, 0.3545, 0.7208], ["O", "1a", 0.8601, 0.6024, 0.6048], ["O", "1a", 0.8627, 0.6037, 0.01], ["O", "1a", 0.901, 0.9584, 0.6078]], "relaxed_in": "r²SCAN+U (U = 1 eV on Np)", "starting_structure": "a calculated one from the Alexandria database"}, "values": {"sites": {"Rb1": {"Vzz_1e21_V_per_m2": -0.75, "asymmetry": 0.84, "isotope": "87Rb", "quadrupole_coupling_size_MHz": 2.41, "highest_NQR_line_MHz": 1.34}, "Rb2": {"Vzz_1e21_V_per_m2": 1.4, "asymmetry": 0.29, "isotope": "87Rb", "quadrupole_coupling_size_MHz": 4.53, "highest_NQR_line_MHz": 2.29}, "Np1": {"Vzz_1e21_V_per_m2": null}, "Np2": {"Vzz_1e21_V_per_m2": null}, "Np3": {"Vzz_1e21_V_per_m2": null}, "Ir": {"Vzz_1e21_V_per_m2": -22.6, "asymmetry": 0.44, "Vzz_axis": "at 87° to its shortest bond (to O)", "isotope": "191Ir", "quadrupole_coupling_size_MHz": 446, "highest_NQR_line_MHz": 230}, "O1": {"Vzz_1e21_V_per_m2": 3.93, "asymmetry": 0.61, "isotope": "17O", "quadrupole_coupling_size_MHz": 2.43, "highest_NQR_line_MHz": 0.686}, "O2": {"Vzz_1e21_V_per_m2": 7.58, "asymmetry": 0.63, "isotope": "17O", "quadrupole_coupling_size_MHz": 4.69, "highest_NQR_line_MHz": 1.32}, "O3": {"Vzz_1e21_V_per_m2": 3.65, "asymmetry": 0.33, "isotope": "17O", "quadrupole_coupling_size_MHz": 2.26, "highest_NQR_line_MHz": 0.665}, "O4": {"Vzz_1e21_V_per_m2": 7.96, "asymmetry": 0.48, "isotope": "17O", "quadrupole_coupling_size_MHz": 4.93, "highest_NQR_line_MHz": 1.42}, "O5": {"Vzz_1e21_V_per_m2": 3.47, "asymmetry": 0.67, "isotope": "17O", "quadrupole_coupling_size_MHz": 2.15, "highest_NQR_line_MHz": 0.6}, "O6": {"Vzz_1e21_V_per_m2": 6.68, "asymmetry": 0.15, "isotope": "17O", "quadrupole_coupling_size_MHz": 4.14, "highest_NQR_line_MHz": 1.24}, "O7": {"Vzz_1e21_V_per_m2": 6.58, "asymmetry": 0.13, "isotope": "17O", "quadrupole_coupling_size_MHz": 4.07, "highest_NQR_line_MHz": 1.22}, "O8": {"Vzz_1e21_V_per_m2": 3.48, "asymmetry": 0.52, "isotope": "17O", "quadrupole_coupling_size_MHz": 2.15, "highest_NQR_line_MHz": 0.616}, "O9": {"Vzz_1e21_V_per_m2": 8.02, "asymmetry": 0.4, "isotope": "17O", "quadrupole_coupling_size_MHz": 4.97, "highest_NQR_line_MHz": 1.45}, "O10": {"Vzz_1e21_V_per_m2": 7.52, "asymmetry": 0.64, "isotope": "17O", "quadrupole_coupling_size_MHz": 4.66, "highest_NQR_line_MHz": 1.31}, "O11": {"Vzz_1e21_V_per_m2": 3.75, "asymmetry": 0.25, "isotope": "17O", "quadrupole_coupling_size_MHz": 2.32, "highest_NQR_line_MHz": 0.688}, "O12": {"Vzz_1e21_V_per_m2": 3.91, "asymmetry": 0.59, "isotope": "17O", "quadrupole_coupling_size_MHz": 2.42, "highest_NQR_line_MHz": 0.684}}}, "ground_state": {"method": "r²SCAN+U", "program": "dft", "energy_above_hull_meV_per_atom": 63, "magnetic_order": "ferrimagnetic", "kind_of_order_is_decided_in_this_method": false}, "notes_on_the_results": {"notes": ["In 10²¹ V/m², Vzz comes out as +16.5 (asymmetry 0.93) at Np1, +10.7 (asymmetry 0.65) at Np2 and +25.0 (asymmetry 0.50) at Np3. That isn't given as a value, since the f shell may be partly filled, and this calculation can't be relied on for which of its orbitals are filled.", "By Löwdin's projections in the DFT code, Ir's d orbitals hold 6.86 electrons, and dxy + dx²−y² − (dxz + dyz)/2 − dz² is −0.47, with z along the axis of Vzz. These counts move charge from anions to cations, so they compare only between sites with like neighbours, and to about 0.03 electron. A positive imbalance makes Vzz more positive, but uneven p orbitals, which aren't counted, often outweigh it.", "The gradient at Ir is less sure than the known error says.", "Where the asymmetry is near 1, Vzz's sign and axis say little.", "The remaining notes are on the crystal's structure and ground state.", "The crystal's relaxation began in space group R-3m with 18 atoms in the primitive cell, and didn't keep that symmetry.", "The magnetic order is undecided, since the lowest states are too close to rank with confidence.", "Against the structure on which the magnetic orders were first compared, the lowest one's relaxation shifts atoms by up to 0.54 Å.", "The electrons with a U may settle in several states, and this is the lowest that a search found in this cell.", "The crystal has moments on Ir, which has no U, and in our tests on such compounds so narrow a gap in r²SCAN+U was typically a seventh of HSE06's.", "We don't give the band gap with spin–orbit coupling, which is in doubt."]}, "run_times": {"this_property": ["r²SCAN+U single point with electric field gradients (36 atoms, 168 k-points, spin-polarised): 6.4 min on 16 vCPUs (Intel Xeon).", "r²SCAN+U single point with electric field gradients on a coarser k-mesh as a check (36 atoms, 108 k-points, spin-polarised): 7.1 min on 16 vCPUs (Intel Xeon).", "r²SCAN+U single point (36 atoms, 168 k-points, spin-polarised): 29 min on 16 vCPUs (Intel Xeon).", "Together these used 11 vCPU-hours."]}}